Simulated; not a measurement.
{"material": "amorphous Ga₂₁Se₇₉", "family": "infrared chalcogenide glasses", "design": {"base": "Se", "second": "Ga", "second_percent": 21, "third": null, "third_percent": 0, "fourth": null, "fourth_percent": 0}, "nominal_atomic_percent": {"Ga": 21.0, "Se": 79.0}, "method": "One cell of this glass. A learned potential (a NEP) made a melt of about 100 atoms at 1400 K. The DFT code then cooled it on r²SCAN+rVV10's own forces, from 1200 to 300 K at 14 K/ps under 0.3 GPa, at Γ, with large-core PAW datasets, a cutoff of 300 eV, a smearing of 0.15 eV, steps of 10 fs and a loose convergence of the electrons. It then relaxed the atoms and the volume at 0 K, with its usual datasets. One cell's values scatter about the glass's. The load was chosen to bring six trial glasses near their measured densities when a learned potential cooled them. So fast a quench leaves more disorder than a real glass has, and the composition may really crystallise or unmix. The DFT code calculated the cells in r²SCAN+rVV10 at Γ, without spin. A cell counts as relaxed if no force is over 0.15 eV/Å. A learned potential proposes how the ions follow a strain or a field, and directions in which it slides are pinned. That can leave one cell's modulus a fifth too high. The moduli are Voigt's averages, an upper bound. Neighbours are counted within 0.4 Å of the sum of their covalent radii but not across four-membered rings, and their means are over the atoms. The mean bond length averages each kind of bond's median. The formation energy is from the elements' crystals, in the same build and at the same cutoff but on their own k-meshes, with no correction. The electrons' responses are plain r²SCAN's. ε∞ and the Born charges are by perturbation theory, on a shifted 2×2×2 mesh. The spectrum is the DFT code's, of independent electrons on a 2×2×2 mesh, with the empty bands raised by HSE06's shift. Tauc's line is fitted where α is 100,000 to 400,000 per cm. The index is at 1550 nm, from that spectrum alone. The index leaves out the defects' absorption, below the Tauc gap or under 0.25 eV in r²SCAN. From that cut up to the foot of the range of Tauc's fit, or to 0.2 eV above the cut if that is higher, ε₂ is capped by a curve of Tauc's form, (1 − cut/E)², which is scaled to meet the spectrum there, so that ε₂ falls to zero with no step. That shape is a choice. The cut, and the share of ε₂ that the cap keeps, are the whole glass's. A nearly gapless cell's index can be a fifth from the others'. The gap between a cell's HSE06 levels is left out where its gap at Γ in r²SCAN+rVV10 is under 0.25 eV, as such a cell may have a lower state with spin.", "check_against_measurements": "None of these values has been checked against measurements.", "atoms_in_the_cell": {"Ga": 20, "Se": 77}, "density_g_per_cm3": 4.385, "youngs_modulus_gpa": null, "mean_coordination": 2.639, "mean_bond_length_angstrom": 2.406, "formation_energy_ev_per_atom": -0.24, "refractive_index": 2.62, "tauc_gap_ev": 1.53, "bulk_modulus_gpa": null, "shear_modulus_gpa": null, "hse06_gap_between_levels_at_gamma_ev": null, "failures": ["It gave no response to a field. Its gap in r²SCAN is under 0.25 eV, at Γ or on a 2×2×2 mesh, which is too narrow for a response to a field."], "structure_relaxed_by_dft": {"cubic_cell_side_angstrom": 14.146, "positions_angstrom": {"Ga": [[9.954, 0.625, 12.809], [5.645, 10.355, 4.275], [9.084, 8.233, 11.629], [12.607, 13.385, 7.515], [7.774, 12.238, 2.172], [10.03, 5.069, 4.829], [7.558, 2.53, 12.54], [8.835, 2.401, 9.732], [10.11, 10.498, 9.126], [6.461, 5.336, 10.172], [7.197, 6.848, 4.965], [13.837, 11.91, 4.664], [5.231, 2.943, 1.476], [13.987, 9.495, 8.574], [11.007, 9.831, 0.457], [2.628, 10.053, 5.863], [6.511, 6.397, 13.652], [13.924, 10.623, 1.517], [8.439, 12.417, 6.076], [11.353, 12.734, 2.439]], "Se": [[12.996, 6.105, 9.196], [6.333, 6.204, 2.833], [2.349, 9.579, 13.386], [1.473, 3.418, 8.984], [8.097, 6.005, 11.839], [5.886, 8.637, 6.03], [4.031, 11.817, 5.186], [8.143, 10.847, 7.808], [9.814, 4.023, 8.215], [3.247, 4.342, 1.481], [6.492, 2.915, 10.343], [13.862, 7.426, 7.424], [5.322, 9.898, 8.972], [9.872, 5.745, 1.412], [7.034, 3.939, 0.243], [7.489, 9.947, 12.398], [4.155, 5.913, 10.244], [13.538, 6.19, 2.644], [6.516, 5.019, 6.583], [10.595, 7.86, 13.479], [12.174, 10.997, 7.921], [1.459, 7.797, 12.306], [4.477, 12.238, 11.807], [0.524, 9.693, 4.799], [8.057, 10.899, 4.169], [8.695, 3.411, 6.336], [0.554, 5.153, 10.419], [9.232, 4.055, 2.846], [12.831, 11.366, 13.592], [0.188, 0.301, 12.399], [1.879, 10.834, 8.29], [3.639, 7.849, 5.919], [6.893, 0.09, 5.898], [9.459, 7.316, 5.274], [13.793, 12.945, 2.373], [3.241, 9.442, 9.767], [13.543, 8.891, 11.001], [8.011, 0.444, 2.676], [8.713, 0.1, 9.113], [1.389, 1.792, 13.695], [4.849, 0.776, 0.512], [7.639, 0.205, 13.003], [9.938, 2.915, 11.829], [10.101, 8.157, 9.511], [7.479, 6.316, 8.235], [1.84, 9.524, 1.558], [3.633, 0.197, 11.026], [6.515, 0.168, 8.205], [3.654, 4.556, 12.07], [0.408, 13.523, 6.204], [11.244, 1.464, 0.571], [14.027, 11.073, 11.583], [12.489, 1.085, 9.025], [3.955, 6.035, 13.931], [6.161, 11.819, 10.255], [11.348, 11.474, 4.519], [12.109, 9.386, 2.538], [10.664, 13.479, 5.826], [13.521, 4.05, 1.949], [11.177, 13.457, 11.181], [13.811, 2.693, 7.794], [7.893, 7.316, 1.454], [5.866, 3.043, 3.839], [1.787, 4.649, 5.06], [12.747, 2.852, 4.057], [9.803, 11.936, 0.733], [5.614, 8.623, 12.735], [5.647, 11.736, 1.246], [2.213, 2.78, 3.537], [1.602, 6.471, 3.688], [5.467, 9.513, 2.045], [2.605, 0.446, 1.075], [12.304, 4.63, 5.411], [10.046, 11.405, 11.338], [10.356, 0.827, 2.702], [1.456, 14.133, 10.34], [4.068, 1.705, 4.522]]}}, "notes_on_the_results": {"why_null": "Values of hse06_gap_between_levels_at_gamma_ev that aren't known to be sound are left out. Values of youngs_modulus_gpa, bulk_modulus_gpa and shear_modulus_gpa that aren't known to be sound are left out."}, "run_times": ["melt and quench on a learned NEP in LAMMPS, and an anneal on PET-MAD-S 1.6, of which only 4 hot melts are used here, 6 runs (97 to 104 atoms): 869 to 1,240 s each on 4 vCPUs (AMD EPYC, Intel Xeon).", "r²SCAN+rVV10 dynamics in the DFT code, for one of a quench's four stages, 16 runs (97 to 104 atoms): 179 to 266 s each on one H100.", "r²SCAN+rVV10 relaxation, 4 runs (97 to 104 atoms): 331 to 639 s each on 8 vCPUs (Intel Xeon).", "r²SCAN optical spectrum and HSE06 levels in the DFT code, 4 runs (97 to 104 atoms): 107 to 190 s each on 16 vCPUs (AMD EPYC).", "r²SCAN+rVV10 elastic constants in the DFT code, with the ions' moves proposed by the learned potential PET-MAD-S 1.6, 4 runs (97 to 104 atoms): 244 to 306 s each on 16 vCPUs (AMD EPYC, Intel Xeon).", "r²SCAN response to a field in the DFT code (97 atoms): 18 s on one H100.", "r²SCAN+rVV10 force constants in the DFT code, along moves proposed by the learned potential PET-MAD-S 1.6 (97 atoms): 214 s on 16 vCPUs (AMD EPYC)."]}